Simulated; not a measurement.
{"material": "amorphous Ge₇₂Si₁₅Bi₁₃ oxide", "nominal_atomic_percent": {"Bi": 4.43, "Ge": 24.53, "O": 65.93, "Si": 5.11}, "how_its_cells_were_made": "The learned potential PET-MAD-S 1.6 cooled 6 melts of about 98 atoms (starting temperature 3500 to 4100 K) at 76 to 91 K/ps, with its pressure corrected to DFT's, to 45% of their starting temperature, and then to 300 K in a few ps. VASP, in r²SCAN+rVV10 without spin, then relaxed each glass's atoms and volume at 0 K. Springs kept the hot anions from pairing. So fast a quench leaves more disorder than a real glass has, and the composition may really crystallise or unmix.", "cell": "Number 5 of 6. One cell's values scatter about the glass's.", "atoms_in_the_cell": {"Bi": 4, "Ge": 25, "O": 66, "Si": 5}, "structure": {"method": "A learned potential's quench, last relaxed in r²SCAN+rVV10 by our DFT code.", "cubic_cell_side_angstrom": 11.78, "positions_angstrom": {"Bi": [[8.07, 6.54, 3.34], [3.5, 9.03, 8.0], [1.81, 1.9, 1.95], [9.2, 8.51, 6.2]], "Ge": [[6.24, 9.04, 2.91], [11.13, 7.85, 3.23], [6.82, 5.8, 6.74], [4.21, 1.03, 8.05], [9.91, 3.57, 2.76], [6.72, 0.18, 11.37], [0.44, 9.71, 10.35], [11.28, 0.44, 8.83], [2.86, 3.11, 5.94], [11.47, 6.09, 7.47], [2.71, 4.71, 0.44], [6.92, 11.36, 8.34], [9.62, 4.14, 5.79], [2.14, 0.59, 10.43], [3.99, 4.03, 2.99], [8.81, 1.79, 7.44], [10.26, 0.31, 2.8], [5.41, 3.05, 11.49], [6.42, 3.4, 8.59], [7.22, 0.26, 2.63], [0.69, 6.51, 10.41], [0.18, 10.19, 4.74], [1.53, 0.4, 6.46], [4.62, 7.63, 5.12], [6.76, 8.23, 8.96]], "O": [[6.07, 6.62, 5.4], [5.8, 1.81, 8.47], [7.73, 0.55, 0.98], [10.37, 4.41, 4.22], [10.42, 4.41, 1.34], [0.66, 8.66, 4.02], [7.57, 0.22, 9.86], [6.28, 10.26, 11.5], [5.07, 8.29, 9.16], [5.78, 4.65, 7.52], [11.64, 11.58, 3.71], [1.66, 10.75, 5.45], [8.17, 3.67, 2.95], [1.52, 1.98, 5.71], [6.66, 8.29, 1.36], [3.29, 6.51, 5.14], [2.12, 6.07, 11.29], [6.44, 1.7, 3.2], [0.42, 5.59, 8.97], [8.7, 11.77, 3.52], [9.38, 2.4, 5.89], [10.99, 10.58, 9.45], [11.71, 6.6, 2.18], [0.92, 8.14, 9.76], [10.31, 9.19, 2.44], [4.13, 2.14, 6.61], [8.07, 3.28, 8.01], [9.91, 7.24, 4.39], [3.04, 6.98, 7.73], [0.89, 6.42, 6.24], [5.67, 4.19, 3.51], [1.95, 10.6, 10.22], [5.38, 1.29, 11.48], [2.28, 0.72, 0.36], [4.63, 8.95, 6.22], [11.03, 6.33, 11.39], [6.42, 3.81, 10.27], [3.9, 3.86, 11.24], [10.59, 9.95, 5.76], [3.83, 2.55, 2.07], [0.63, 1.29, 9.84], [3.5, 5.32, 1.91], [11.72, 0.29, 7.16], [5.18, 11.24, 8.1], [1.4, 3.65, 0.87], [10.39, 7.44, 7.53], [9.2, 6.74, 1.55], [4.82, 8.21, 3.47], [6.37, 3.5, 1.1], [10.43, 11.46, 1.18], [8.22, 5.24, 5.77], [2.77, 0.02, 7.59], [2.6, 4.52, 6.9], [7.49, 9.67, 8.21], [7.43, 6.97, 7.9], [6.04, 10.77, 2.83], [10.69, 4.57, 7.06], [9.87, 1.43, 8.77], [7.63, 8.57, 3.86], [8.78, 9.59, 0.32], [2.91, 3.78, 4.32], [3.46, 1.4, 9.63], [11.5, 9.33, 0.11], [10.62, 2.01, 2.59], [7.41, 8.0, 10.56], [7.85, 0.38, 7.08]], "Si": [[7.29, 9.01, 0.03], [10.58, 6.01, 1.12], [10.23, 9.85, 0.96], [2.47, 6.11, 6.52], [6.65, 3.21, 2.65]]}}, "density": {"method": "The volume that VASP's r²SCAN+rVV10 gave after the learned potential's quench.", "known_error": "It was 4% from the measured density (root mean square) in 45 oxide glasses and dense films.", "g_per_cm3": 3.91}, "thermal_conductivity": {"method": "Calculated by the harmonic theory of Allen and Feldman, in r²SCAN+rVV10 without spin, by our plane-wave PAW DFT code. That relaxed the cell's atoms again at its volume, to 0.003 eV/Å, and found its force constants by perturbation theory, at 500 eV and Γ. They were interpolated to 4×4×4 wavevectors, with the long-ranged forces of the Born charges. A mode's diffusivity sums its couplings to the others by the heat flux, and we gave that sum's delta function a Gaussian's standard deviation of 1.1 meV, which is four spacings of the lower half of the modes. The modes have Bose–Einstein statistics, and the structure is frozen at every temperature. Anharmonicity, the long free paths of sound waves, any electrons' heat and a film's interfaces are left out.", "known_error": "It usually reads low, and it failed its check on films. For about 55 bulk oxide glasses at room temperature, it gave a median 0.8 of the measured value, and 0.65 to 1.1 for eight in ten. About a quarter of those were measured as diffusivities, which we multiplied by our own heat capacities. For 19 oxide and nitride films the median was 0.8 too, but that range was 0.5 to 1.6, and it predicted the changes between one laboratory's films no better than assuming none. In–Zn and In–Ga–Zn oxides read 0.45 to 0.75, and no oxide of Hf or Zr could be checked. Other temperatures are nearly unchecked, and the cold values can be much lower still, as Si₃N₄'s was at 100 K.", "at_300_k_w_per_m_k": 0.491, "along_x_y_and_z_at_300_k_w_per_m_k": [0.487, 0.53, 0.455], "by_temperature_w_per_m_k": {"100 K": 0.311, "150 K": 0.388, "200 K": 0.435, "250 K": 0.467, "300 K": 0.491, "400 K": 0.523, "500 K": 0.542, "600 K": 0.555}}, "dielectric_response": {"method": "Perturbation theory in r²SCAN+rVV10 by our DFT code, on a shifted 2×2×2 mesh, with the ions' part from the harmonic modes at Γ. One soft mode can dominate that part in a cell.", "known_error": "These weren't themselves checked against measurements. In 356 oxide cells both constants were a median 2% above those of a method in VASP, whose static constant erred by about 25% against measured oxides. That one was 1.6 to 1.8 times too high for five of nine films with much La or Zr, and only 0.4 to 0.6 of the four highest measured constants, those of Nb₂O₅, SrTa₂O₆, LaLuO₃ and a bismuth borate.", "electronic_dielectric_constant": 2.68, "static_dielectric_constant": 5.94, "mean_born_charges_e": {"Bi": 3.3, "Ge": 3.29, "O": -1.7, "Si": 3.33}}, "run_times": ["r²SCAN+rVV10 relaxation, perturbation theory with a field and Allen–Feldman sums in our DFT code (100 atoms): 658 s on 16 vCPUs (AMD EPYC)."]}